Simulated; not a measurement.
{"formula": "Sc8C2N3", "space_group": "C2/m", "property": "orbital make-up of the electronic states", "method": {"name": "r²SCAN, with Löwdin's projections of the states", "program": "our DFT code", "known_error": "In our tests on 61 crystals, our DFT code and VASP agreed within 0.05 eV on a centre and 1 point on a share nine times in ten, but another choice of orbitals often changes a share by 10 to 60% of itself, and typically moves a centre by 0.1 eV, or by 0.3 for an early metal's d and 0.7 for a metal's p."}, "notes": ["Our DFT code projects the states on free atoms' orbitals, made orthogonal by Löwdin's method, and our own script averages over energy, so counts and shares are approximate.", "A shell's centre is the mean energy of the middle 80% of its filled states, over all its element's atoms, and its marks are the means around their 10% and 90% points. Its count includes its share of the bonds, so a formally empty shell has one too.", "What a shell has below the lowest energy that is counted, as in the 2s bands of N, O and F, is left out, so its count can be short.", "Energies are from the Fermi level, and states are counted down to −12 eV. A shell may have gaps between its marks, so its centre is a mean and needn't be a level. Weight in a distant band can pull a mark far out, and the centre too.", "Densities of states are of both spins, and are converged to about 5%, except beside narrow peaks and in dips. Those at the Fermi level are averaged over about 0.1 eV, so beside a steep edge they take in its tail.", "The rest of the states lies in shells that aren't named, such as most elements' outer s, or in no orbital, as between the atoms. Most metals' empty p shells aren't projected on, so their neighbours' counts and shares take in part of that weight.", "The d shell of Sc is wide enough to take in part of the neighbours' states, so its weight in the filled states and at the Fermi level can be too high."], "structure": {"cell": {"a": 11.286, "b": 6.529, "c": 5.632, "beta": 109.16}, "sites": [["Sc", "4i", 0.117, 0, 0.7409], ["Sc", "4i", 0.3793, 0, 0.28], ["Sc", "8j", 0.1252, 0.2398, 0.2626], ["C", "4i", 0.2517, 0, 0.5038], ["N", "2a", 0, 0, 0], ["N", "4h", 0, 0.2503, 0.5]], "relaxed_in": "r²SCAN", "starting_structure": "a calculated one from the Alexandria database"}, "values": {"filled_shells": {"Sc 3d": {"electrons_per_atom": 1.6, "centre_eV": -2.34, "lower_mark_eV": -5.5, "upper_mark_eV": -0.4}, "C 2p": {"electrons_per_atom": 3.5, "centre_eV": -2.28, "lower_mark_eV": -3.7, "upper_mark_eV": -1.4}, "N 2p": {"electrons_per_atom": 4.3, "centre_eV": -3.96, "lower_mark_eV": -4.8, "upper_mark_eV": -2.7}}, "states_at_the_fermi_level_per_eV_per_atom": 0.31, "mean_states_per_eV_per_atom_in_ranges_from_the_fermi_level": {"−1.5 to 0 eV": 0.39, "−0.3 to 0 eV": 0.22, "0 to 0.3 eV": 0.46, "0 to 1.5 eV": 0.5}, "shares_at_the_fermi_level_percent": {"Sc 3d": 91, "C 2p": 2, "N 2p": 1, "the rest": 5}, "states_at_the_fermi_level_per_eV_per_atom_of_its_element": {"Sc 3d": 0.46, "C 2p": 0.042, "N 2p": 0.02}}, "ground_state": {"method": "r²SCAN", "program": "our DFT code", "energy_above_hull_meV_per_atom": 23, "magnetic_order": "none"}, "notes_on_the_results": {"notes": ["Within 1.5 eV of the Fermi level the density of states, per eV and atom and averaged over about 0.1 eV, is highest (0.84) at −0.45 eV. It stays above half of that from −0.83 to −0.33 eV. Within 1.5 eV of the Fermi level it is lowest (0.18) at the lower end of that range."]}, "run_times": {"this_property": ["Our DFT code, r²SCAN single point with density of states (13 atoms, 7×7×7 k-mesh, 1,872-point k-mesh for the density of states): 41 s on 16 vCPUs (AMD EPYC)."]}}